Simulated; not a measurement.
{"formula": "CsNaMg2As2", "space_group": "P4mm", "property": "Bader charges", "method": {"name": "r²SCAN+rVV10, with Bader's analysis of the density", "program": "our DFT code", "known_error": "In our tests on over 100 crystals, our DFT code's and VASP's mean charges of an element differed by 0.01 e in the median, and by about 0.3 e at most, in perchlorates, where our DFT code's match a calculation with all the electrons."}, "notes": ["Sites are numbered by element in the order of the structure's list, and are given only where an element's atoms differ by 0.05 e or more.", "A Bader charge is not an oxidation state: in a salt it's usually smaller, and in an alloy it also counts how the atoms share the space.", "Our own script averages the atoms' charges, and gives any maximum of the density on a bond between two like atoms of a non-metal or metalloid to those atoms.", "The remaining notes are on the crystal's structure and ground state.", "The gap in r²SCAN+rVV10 is typically 20 to 30% too narrow, by our tests."], "values": {"mean_charges_e": {"Cs": 0.69, "Na": 0.83, "Mg": 1.57, "As": -2.34}, "charges_of_unlike_sites_e": {"As1": -2.37, "As2": -2.3}, "mean_basin_volumes_Å3": {"Cs": 43.0, "Na": 12.7, "Mg": 6.8, "As": 51.0}}, "structure": {"cell": {"a": 4.464, "c": 8.596}, "sites": [["Cs", "1a", 0, 0, 0], ["Na", "1b", 0.5, 0.5, 0.3458], ["Mg", "2c", 0.5, 0, 0.6191], ["As", "1a", 0, 0, 0.4342], ["As", "1b", 0.5, 0.5, 0.7856]], "relaxed_in": "r²SCAN+rVV10", "starting_structure": "a calculated one from the Open Quantum Materials Database"}, "ground_state": {"method": "r²SCAN+rVV10", "program": "our DFT code", "energy_above_hull_meV_per_atom": 42, "magnetic_order": "none"}, "run_times": {"this_property": ["Our DFT code, r²SCAN+rVV10 single point with Bader charges (6 atoms, 216 k-points): 19 s on 4 vCPUs (Intel Xeon)."]}}